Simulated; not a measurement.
{"material": "amorphous SiO₂/largely crystalline HfO₂ with an oxide layer of 50% In and 50% La, at 10.9×10¹⁴ cations/cm²", "family": "thinner and thicker dipole layers between amorphous silica and largely crystalline hafnia", "design": {"dopant": "In", "codopant": "La", "share": 50, "cations": 12}, "added_cations_1e14_per_cm2": {"In": 5.44, "La": 5.44}, "method": "Learned potentials made this structure. NEP89 quenched the two films, and PET-MAD relaxed them, and then, with every mass set to 25 u, melted the middle of the stack at 5000 K, held it at 3200 K for 4.5 ps, cooled it to 1400 K in 9 ps and then to 100 K, and relaxed it. r²SCAN at 500 eV (PAW, Γ point, dipole correction) then relaxed it for up to 12 steps, towards 0.12 eV/Å. Atoms tagged 0 stayed where the potentials put them, and those tagged 2 moved as one body. The undoped stacks' and crystalline oxides' values were calculated beforehand in the DFT code, with the same PAW files. A threshold shift is the vacuum step of a blank, which is the same stack with a layer of HfO₂, less this stack's. The blank's layer has as many cations as this one. What HSE06 adds to the blank is taken from a blank with eight. No cell was tested for whether bonds still join the silica to the hafnia.", "check_against_measurements": "At this dose the method failed its check. With La, Al and Y, mean shifts from the blank were 0.37 V off, where predicting no shift gives 0.29, though the three came out in the measured order. From the stack with no layer, which wasn't the check's zero, they were 0.20 V off. The measured values were interpolated or scaled from other doses, and the other elements and quantities are unchecked at this one. No measured shift was compared for In. Measured with La alone, in other stacks: −55 mV for each 10¹⁴/cm² (Suarez-Segovia et al., IEEE Electron Device Letters), and −0.35 V from a cap of unknown dose (Sato et al., VLSI Symposium 2008).", "limits": "There is no silicon channel, gate metal or fixed charge, and the layer was put at the interface by hand. The potentials have no explicit long-range electrostatics. PET-MAD's energies favour large dipoles more than r²SCAN's do, so it probably exaggerates differences between layers. The slab's free faces can set its gap. The melt's height is fixed by an assumed volume for each oxide, which the added thickness mostly repeats.", "note": "This is one small glass. Its step scatters from glass to glass by 0.6 to 1.2 V, depending on the layer, so only the mean of many is a prediction. A state's shares are as the DFT code divides it among the atoms, and another division would give other shares.", "zero_of_the_shifts": "The blank only adds HfO₂ to HfO₂, which should shift nothing, yet its vacuum step lies 0.41 ± 0.05 V from that of the stack with no layer, for an unknown cause. So the zero of these shifts is unsure by about that much, and those from the blank were mostly more negative than the measured ones.", "threshold_shift_of_all_cells_V": {"mean": -0.712, "standard_error": 0.066, "cells": 126, "mean_from_the_stack_with_no_layer": -0.309}, "r2SCAN": {"vacuum_step_hafnia_less_silica_eV": -0.59, "slab_gap_eV": 2.817, "highest_filled_state_shares": {"O": 0.93, "Si": 0.0, "Hf": 0.02, "In": 0.02, "La": 0.02}, "lowest_empty_state_shares": {"O": 0.57, "Si": 0.01, "Hf": 0.04, "In": 0.32, "La": 0.05}, "threshold_shift_V": -1.249, "largest_force_left_eV_per_angstrom": 0.104, "dopants": {"In": {"effective_coordination_number": 4.59, "oxygen_bond_angstrom": 2.12, "share_of_its_oxygens_on_Si": 0.1, "share_of_its_oxygens_on_Hf": 0.5}, "La": {"effective_coordination_number": 5.49, "oxygen_bond_angstrom": 2.411, "share_of_its_oxygens_on_Si": 0.12, "share_of_its_oxygens_on_Hf": 0.54}}, "Si_O_Si_bridges": 46, "oxygens_on_one_Si": 4, "O_O_bonds": 0}, "structure_from_the_learned_potentials": {"cell_angstrom": [10.5, 10.5, 31.0], "elements": "O O O O O Si Si O O O O O O O Si O O Si O O O Si Si Si Si O O Si O O O Si O Si O O O O O O O Si O O O Si O Si O O Si Si O O Si O Si O O Si Si O O O Si O Si O O Si O Si O O O O Hf Hf O Hf Hf O O O O O O O O Hf O O Hf Hf O Hf O Hf Hf O O O Hf O Hf Hf O Hf O Hf O O O O Hf O Hf Hf O Hf O Hf O Hf O O O O O O O O O O O O O O O Hf Hf Hf O O In O O In In La La La O O O O O In La O La O O O In O La O O O In O O O", "tags": "000100001100000111100001011101001111100100100110101111101101001110011110211212212211111222212122211111211222112122121222111211122212112221212112111111111111111111111111111111", "positions_angstrom": [[8.595, 2.858, 5.389], [7.49, 2.323, 7.699], [4.572, 2.184, 7.983], [4.852, 6.508, 11.928], [8.938, 7.068, 8.64], [7.246, 3.088, 6.29], [4.482, 1.883, 6.394], [7.182, 4.684, 6.572], [5.768, 8.919, 12.53], [3.221, 2.258, 10.176], [0.291, 10.341, 8.053], [3.583, 8.041, 5.937], [9.866, 8.601, 6.347], [5.073, 6.066, 6.501], [10.054, 2.414, 5.991], [10.253, 4.689, 11.776], [2.132, 5.983, 12.133], [4.677, 1.848, 9.556], [3.937, 4.181, 12.501], [5.875, 2.416, 5.71], [7.478, 7.368, 6.539], [3.532, 6.531, 6.541], [8.811, 2.454, 8.621], [5.44, 7.931, 11.298], [6.568, 6.095, 7.076], [8.942, 3.748, 9.551], [2.46, 10.35, 10.63], [4.262, 2.732, 13.131], [2.935, 6.519, 8.062], [3.499, 5.039, 10.074], [10.207, 0.818, 5.653], [3.209, 9.513, 6.525], [3.521, 2.724, 14.545], [9.972, 8.906, 12.012], [1.434, 1.966, 12.279], [3.925, 1.315, 12.392], [8.956, 1.142, 9.53], [2.65, 5.409, 5.727], [6.499, 6.269, 8.697], [5.9, 2.467, 10.486], [4.184, 0.282, 6.149], [2.167, 3.931, 6.268], [1.019, 5.811, 9.786], [8.343, 9.506, 8.166], [10.048, 2.59, 7.601], [7.674, 6.746, 9.687], [8.047, 3.207, 11.932], [9.527, 10.202, 9.063], [8.055, 5.702, 10.852], [0.786, 3.398, 5.565], [3.609, 5.476, 11.619], [2.584, 1.322, 11.388], [9.908, 9.47, 10.466], [4.197, 8.358, 10.354], [0.679, 5.998, 11.373], [2.064, 4.099, 7.903], [3.604, 9.687, 9.646], [0.361, 1.038, 15.648], [1.741, 9.798, 5.929], [8.838, 4.301, 11.049], [8.673, 8.107, 7.371], [3.147, 9.31, 8.127], [10.334, 7.302, 11.786], [5.637, 10.174, 17.342], [7.071, 9.822, 12.986], [3.262, 2.797, 5.864], [2.335, 5.307, 8.973], [6.869, 7.895, 10.51], [4.845, 0.234, 9.612], [6.749, 2.221, 11.882], [6.737, 10.229, 14.52], [0.245, 10.005, 6.463], [3.942, 2.692, 25.544], [8.398, 6.341, 17.396], [2.163, 4.03, 16.481], [1.5, 2.691, 25.605], [9.055, 0.774, 21.45], [2.649, 4.44, 25.179], [9.149, 7.94, 23.59], [9.654, 8.037, 18.092], [0.061, 6.19, 24.08], [9.19, 9.695, 25.541], [5.037, 6.16, 21.93], [0.049, 4.489, 19.993], [7.846, 9.578, 21.781], [5.165, 9.659, 21.962], [2.454, 4.05, 19.629], [9.189, 2.694, 25.543], [6.748, 2.692, 25.598], [2.648, 0.94, 25.178], [6.429, 0.943, 23.78], [5.155, 8.128, 19.855], [7.895, 4.442, 25.172], [9.055, 4.7, 21.432], [1.5, 9.688, 25.604], [0.063, 2.692, 24.075], [9.152, 0.948, 23.587], [3.661, 4.102, 17.862], [1.245, 9.75, 20.214], [2.628, 6.113, 21.377], [0.609, 9.585, 18.189], [7.67, 0.926, 20.055], [2.648, 7.939, 25.181], [4.992, 4.332, 19.673], [1.157, 2.666, 20.447], [5.311, 6.192, 24.07], [6.425, 4.443, 23.781], [7.896, 7.941, 25.173], [2.92, 9.91, 15.797], [3.803, 0.964, 21.468], [3.901, 0.943, 23.593], [7.817, 6.299, 21.289], [6.749, 6.193, 25.596], [3.942, 9.695, 25.55], [9.003, 7.879, 21.429], [3.9, 7.946, 23.594], [3.824, 7.894, 21.44], [7.898, 0.943, 25.17], [1.177, 0.941, 23.789], [0.064, 9.69, 24.074], [10.274, 6.205, 21.993], [3.931, 4.402, 21.431], [5.683, 7.462, 17.036], [5.311, 2.692, 24.072], [5.402, 4.758, 17.058], [7.928, 4.24, 19.706], [2.484, 2.732, 21.866], [1.175, 4.443, 23.793], [1.502, 6.19, 25.611], [3.944, 6.192, 25.547], [10.354, 1.029, 19.865], [6.75, 9.693, 25.598], [2.668, 9.677, 21.698], [2.331, 1.013, 19.949], [9.146, 4.448, 23.588], [3.898, 4.446, 23.591], [9.19, 6.191, 25.552], [5.047, 2.685, 21.94], [1.177, 7.936, 23.792], [6.415, 9.726, 20.31], [5.31, 9.693, 24.075], [1.584, 6.155, 19.664], [10.395, 9.725, 21.821], [6.427, 7.943, 23.782], [9.083, 6.532, 15.259], [10.434, 5.036, 15.115], [10.002, 2.69, 21.856], [1.553, 6.042, 16.187], [1.014, 9.617, 15.044], [3.7, 8.48, 17.607], [4.638, 0.896, 15.708], [6.383, 2.444, 18.877], [10.499, 7.783, 19.98], [0.332, 6.168, 17.954], [2.989, 6.149, 18.208], [3.264, 6.963, 15.564], [4.386, 2.275, 17.565], [9.903, 0.793, 17.534], [6.44, 6.218, 19.106], [7.307, 7.294, 14.811], [5.271, 6.054, 15.235], [8.72, 9.57, 17.076], [2.481, 8.139, 19.748], [0.539, 9.509, 13.041], [6.945, 8.967, 16.221], [8.917, 2.609, 17.577], [1.091, 2.922, 14.503], [0.138, 7.863, 15.922], [5.897, 2.693, 13.223], [8.48, 9.044, 12.698], [9.384, 4.531, 18.101], [7.146, 0.681, 12.073], [5.088, 0.715, 19.944], [8.026, 8.34, 19.478]]}, "structure_after_r2SCAN": {"cell_angstrom": [10.5, 10.5, 31.0], "elements": "O O O O O Si Si O O O O O O O Si O O Si O O O Si Si Si Si O O Si O O O Si O Si O O O O O O O Si O O O Si O Si O O Si Si O O Si O Si O O Si Si O O O Si O Si O O Si O Si O O O O Hf Hf O Hf Hf O O O O O O O O Hf O O Hf Hf O Hf O Hf Hf O O O Hf O Hf Hf O Hf O Hf O O O O Hf O Hf Hf O Hf O Hf O Hf O O O O O O O O O O O O O O O Hf Hf Hf O O In O O In In La La La O O O O O In La O La O O O In O La O O O In O O O", "tags": "000100001100000111100001011101001111100100100110101111101101001110011110211212212211111222212122211111211222112122121222111211122212112221212112111111111111111111111111111111", "positions_angstrom": [[8.595, 2.858, 5.389], [7.49, 2.323, 7.699], [4.572, 2.184, 7.983], [4.855, 6.455, 11.905], [8.938, 7.068, 8.64], [7.246, 3.088, 6.29], [4.482, 1.883, 6.394], [7.182, 4.684, 6.572], [5.752, 8.934, 12.452], [3.2, 2.202, 10.117], [0.291, 10.341, 8.053], [3.583, 8.041, 5.937], [9.866, 8.601, 6.347], [5.073, 6.066, 6.501], [10.054, 2.414, 5.991], [10.244, 4.65, 11.716], [2.12, 5.959, 12.099], [4.671, 1.809, 9.539], [3.926, 4.133, 12.52], [5.875, 2.416, 5.71], [7.478, 7.368, 6.539], [3.532, 6.531, 6.541], [8.811, 2.454, 8.621], [5.432, 7.886, 11.271], [6.568, 6.095, 7.076], [8.899, 3.765, 9.518], [2.461, 10.273, 10.587], [4.234, 2.644, 13.101], [2.935, 6.519, 8.062], [3.485, 5.001, 10.076], [10.207, 0.818, 5.653], [3.209, 9.513, 6.525], [3.553, 2.52, 14.523], [10.005, 8.847, 11.933], [1.376, 1.865, 12.14], [3.902, 1.257, 12.309], [8.966, 1.145, 9.535], [2.65, 5.409, 5.727], [6.499, 6.269, 8.697], [5.886, 2.464, 10.443], [4.184, 0.282, 6.149], [2.167, 3.931, 6.268], [1.006, 5.802, 9.749], [8.343, 9.506, 8.166], [10.048, 2.59, 7.601], [7.677, 6.742, 9.683], [8.013, 3.211, 11.906], [9.527, 10.202, 9.063], [8.026, 5.692, 10.852], [0.786, 3.398, 5.565], [3.593, 5.43, 11.624], [2.56, 1.25, 11.305], [9.957, 9.425, 10.403], [4.2, 8.293, 10.312], [0.673, 5.952, 11.335], [2.064, 4.099, 7.903], [3.625, 9.642, 9.634], [0.51, 0.484, 15.544], [1.741, 9.798, 5.929], [8.817, 4.296, 11.022], [8.673, 8.107, 7.371], [3.147, 9.31, 8.127], [10.303, 7.234, 11.728], [5.766, 9.656, 17.036], [7.117, 9.782, 12.85], [3.262, 2.797, 5.864], [2.335, 5.307, 8.973], [6.863, 7.884, 10.491], [4.862, 0.196, 9.605], [6.737, 2.199, 11.825], [6.874, 10.098, 14.407], [0.245, 10.005, 6.463], [4.087, 2.084, 25.05], [8.504, 5.76, 16.948], [1.95, 3.442, 16.412], [1.646, 2.084, 25.111], [9.172, 0.17, 20.97], [2.795, 3.833, 24.685], [9.295, 7.333, 23.096], [9.775, 7.447, 17.666], [0.207, 5.582, 23.586], [9.336, 9.088, 25.046], [5.19, 5.558, 21.429], [0.18, 3.87, 19.496], [7.963, 8.998, 21.288], [5.302, 9.05, 21.467], [2.614, 3.496, 19.269], [9.335, 2.087, 25.049], [6.894, 2.085, 25.103], [2.794, 0.333, 24.684], [6.575, 0.335, 23.285], [5.281, 7.536, 19.369], [8.041, 3.834, 24.678], [9.191, 4.092, 20.941], [1.646, 9.081, 25.109], [0.208, 2.085, 23.58], [9.298, 0.341, 23.093], [3.743, 3.564, 17.454], [1.383, 9.144, 19.755], [2.766, 5.538, 20.96], [0.765, 8.946, 17.721], [7.842, 0.304, 19.499], [2.794, 7.332, 24.686], [5.12, 3.763, 19.184], [1.316, 2.072, 19.991], [5.457, 5.585, 23.576], [6.571, 3.835, 23.286], [8.042, 7.334, 24.678], [3.077, 9.323, 15.447], [3.931, 0.367, 20.994], [4.047, 0.335, 23.099], [7.962, 5.696, 20.804], [6.895, 5.586, 25.102], [4.088, 9.087, 25.056], [9.109, 7.283, 20.962], [4.046, 7.339, 23.099], [3.97, 7.299, 20.965], [8.044, 0.335, 24.676], [1.323, 0.334, 23.295], [0.21, 9.082, 23.58], [10.424, 5.589, 21.482], [4.073, 3.817, 20.957], [5.827, 6.922, 16.585], [5.457, 2.085, 23.577], [5.479, 4.182, 16.591], [8.072, 3.637, 19.227], [2.62, 2.113, 21.419], [1.321, 3.836, 23.299], [1.648, 5.582, 25.117], [4.09, 5.585, 25.053], [10.48, 0.433, 19.373], [6.896, 9.086, 25.104], [2.796, 9.085, 21.234], [2.458, 0.416, 19.484], [9.292, 3.841, 23.094], [4.044, 3.839, 23.096], [9.336, 5.584, 25.058], [5.206, 2.102, 21.444], [1.323, 7.329, 23.297], [6.535, 9.144, 19.792], [5.456, 9.086, 23.58], [1.681, 5.571, 19.278], [10.522, 9.156, 21.343], [6.573, 7.336, 23.287], [9.121, 6.033, 14.841], [10.406, 4.476, 14.831], [10.159, 2.08, 21.372], [1.623, 5.473, 15.805], [1.098, 9.091, 14.925], [3.821, 7.86, 17.202], [4.662, 0.416, 15.412], [6.51, 1.881, 18.415], [10.621, 7.22, 19.555], [0.442, 5.647, 17.564], [3.096, 5.576, 17.812], [3.367, 6.304, 15.157], [4.422, 1.718, 17.243], [9.891, 0.231, 17.279], [6.578, 5.626, 18.625], [7.407, 6.915, 14.352], [5.439, 5.507, 14.786], [8.879, 8.986, 16.619], [2.606, 7.539, 19.317], [0.591, 9.418, 12.937], [7.042, 8.502, 15.851], [8.942, 2.063, 17.032], [0.98, 2.386, 14.451], [0.244, 7.251, 15.478], [5.876, 2.636, 13.163], [8.499, 9.004, 12.545], [9.544, 3.941, 17.589], [7.159, 0.665, 11.975], [5.235, 0.156, 19.51], [8.143, 7.753, 19.002]]}, "run_times": ["melt and quench of 2 cells with the learned potential PET-MAD, 64 runs (174 atoms): 2,218 to 4,965 s each on 4 vCPUs (AMD EPYC, Intel Xeon).", "r²SCAN relaxation, 128 runs (174 atoms): 149 to 1,180 s each on 16 vCPUs (AMD EPYC, Intel Xeon).", "HSE06 single point, 4 runs (174 atoms): 470 to 795 s each on 16 vCPUs (AMD EPYC, Intel Xeon)."]}